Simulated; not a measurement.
{"formula": "Sc3InC", "space_group": "Pm-3m", "property": "Seebeck coefficient against doping and temperature", "of": {"carriers": "electrons"}, "method": {"name": "Boltzmann equation at a constant relaxation time, on HSE06's bands with spin–orbit coupling, as our own script fitted them to its levels and r²SCAN's", "program": "The DFT code and BoltzTraP2 26.3.1", "known_error": "In our tests on five undoped semimetals at 300 K, it had the wrong sign in two, and missed the measured coefficients by 8 to 79 μV/K, while it gave another, Fe₂VAl, a false gap of about 1 eV. In later tests with the DFT code on ScAs and WSi₂, whose bands overlap by over 1 eV, it had the right signs, and missed their small coefficients by up to 7 μV/K. Our only test on a doped crystal whose bands overlap by over 0.1 eV in r²SCAN was Cu₃SbSe₄, which is really a semiconductor, and there it missed measured coefficients by up to 370 μV/K."}, "notes": ["BoltzTraP2 interpolated the bands from 170 k-points that symmetry leaves distinct, and misses further points near the edges by about 1 meV.", "Each mass is that of one parabolic band with as many electrons and the same conductivity or Seebeck coefficient. Those are of the electrons alone, and count the undoped crystal's own among them.", "While one sign of carrier conducts, the coefficient depends on how the relaxation time changes with energy, and not on its length. The second set of values has scattering in proportion to the density of states, which in doped crystals missed measurements by more, nearly always falling short, and sometimes had the wrong sign. Among undoped semimetals it had the measured sign in CoSi, NbP, NbAs, TaAs and ScAs, but on r²SCAN's bands not in Fe₂VAl.", "Doping only moves the Fermi level in the static crystal's bands, which is crude at 10²¹ per cm³. Phonon drag and polarons are left out, and whether the crystal can be so doped or so heated isn't calculated."], "caution": "Some of these results are doubtful; see the notes after them.", "values": {"net_doping_per_cm3": [1e+18, 1e+19, 1e+20, 1e+21], "seebeck_coefficient_microvolt_per_K": {"300 K": [-33, -34, -41, -31], "600 K": [-28, -30, -46, -59], "900 K": [-13, -16, -34, -81]}, "seebeck_coefficient_with_scattering_by_density_of_states_microvolt_per_K": {"300 K": [27, 26, 18, -2], "600 K": [28, 28, 27, -5], "900 K": [22, 22, 23, -1]}, "conductivity_over_relaxation_time_1e18_per_ohm_m_s": {"300 K": [14, 14, 16, 35], "600 K": [16, 16, 17, 35], "900 K": [19, 19, 20, 36]}, "undoped_seebeck_coefficient_microvolt_per_K": {"300 K": -33, "600 K": -28, "900 K": -13}, "undoped_seebeck_coefficient_with_scattering_by_density_of_states_microvolt_per_K": {"300 K": 27, "600 K": 28, "900 K": 22}, "undoped_conductivity_over_relaxation_time_1e18_per_ohm_m_s": {"300 K": 14, "600 K": 16, "900 K": 19}, "undoped_carriers_of_each_sign_per_cm3": {"300 K": 8.4e+19, "600 K": 1.2e+20, "900 K": 1.8e+20}, "fermi_level_above_the_conduction_band_bottom_eV": {"300 K": [0.12, 0.12, 0.15, 0.33], "600 K": [0.1, 0.1, 0.13, 0.32], "900 K": [0.08, 0.09, 0.11, 0.3]}, "conductivity_mass_in_electron_masses": {"300 K": [0.31, 0.31, 0.36, 0.82], "600 K": [0.42, 0.42, 0.47, 0.82], "900 K": [0.56, 0.56, 0.59, 0.85]}, "seebeck_mass_in_electron_masses": {"300 K": [0.74, 0.76, 0.84, 1.1], "600 K": [0.8, 0.8, 0.83, 1.1], "900 K": [0.91, 0.91, 0.94, 1.2]}, "highest_power_factor_over_relaxation_time_1e10_W_per_m_K2_s": {"300 K": 3.4, "600 K": 12, "900 K": 23}, "doping_at_that_power_factor_per_cm3": {"300 K": 1e+21, "600 K": 1e+21, "900 K": 1e+21}, "seebeck_coefficient_at_that_power_factor_microvolt_per_K": {"300 K": -31, "600 K": -59, "900 K": -81}, "overlap_of_these_bands_eV": 0.28}, "structure": {"cell": {"a": 4.543}, "sites": [["Sc", "3c", 0, 0.5, 0.5], ["In", "1a", 0, 0, 0], ["C", "1b", 0.5, 0.5, 0.5]], "relaxed_in": "r²SCAN", "starting_structure": "a calculated one from the Materials Project"}, "ground_state": {"method": "r²SCAN", "program": "dft", "energy_above_hull_meV_per_atom": 0, "magnetic_order": "none"}, "notes_on_the_results": {"notes": ["The bands are r²SCAN's, corrected by a fit to HSE06's own levels at 42 k-points. Near the edges the fit misses a point that is left out of it by about 2 meV, on average.", "The bands have an overlap of 0.28 eV, against an overlap of 0.16 eV in r²SCAN with spin–orbit coupling. A narrow gap or an overlap can change much with the method, and these results with it.", "Within 0.3 eV of their bottom, the conduction bands have minima at a point near k = (0.17, 0, 0) (6 valleys). Here k is in the reciprocal axes of the conventional cell. Valleys with a barrier of under 15 meV between them count as one.", "If the real crystal has a gap, even HSE06 may leave it too narrow or closed, since the structure was relaxed without one, which can move the bonds that set it.", "The undoped crystal's own electrons and holes change the coefficient by 10 μV/K or more up to 10²⁰ per cm³ at 300 K, up to 10²⁰ at 600 K and up to 10²¹ at 900 K, and the second set's often at heavier doping and lower temperature too. Those values hang on the overlap, and on giving electrons and holes the same relaxation time.", "The undoped values hang on the overlap, and the coefficient above all on the assumption that electrons and holes have the same relaxation time. At 300, 600 and 900 K the two sets disagree even in its sign, so the bands alone don't settle it.", "The highest power factor is sought among the dopings of 10¹⁷ to 10²¹ per cm³ that give the coefficient the carriers' own sign, and leave the Fermi level within 0.5 eV of the overlap. At 300, 600 and 900 K it is still rising at one of those limits. At 300, 600 and 900 K its coefficient is under 100 μV/K in size, so the carriers' own conduction of heat would leave a poor thermoelectric."]}, "run_times": {"this_property": ["r²SCAN+SOC single point with band energies, 4 runs (5 atoms, 9×9×9 k-mesh): from 11 s (bands at 11 k-points) to 14 s (bands at 28 k-points) on 4 vCPUs (AMD EPYC), summing to 50 s.", "r²SCAN+SOC single point with band energies, 3 runs (5 atoms, 9×9×9 k-mesh): from 7 s (bands at 56 k-points) to 11 s (bands at 36 k-points) on 16 vCPUs (AMD EPYC), summing to 26 s.", "Gaussian-process model of a hybrid's correction to the bands, 3 runs: 1 s each on 4 vCPUs (AMD EPYC), summing to 3 s.", "HSE06+SOC single point with band energies, 2 runs (5 atoms, 5×5×5 k-mesh, light settings): 6.4 min (bands at 14 k-points) and 7.3 min (bands at 18 k-points) on 16 vCPUs (AMD EPYC).", "BoltzTraP2, band interpolation and Boltzmann transport (5 atoms, 5 bands, 170 irreducible k-points): 16 s on 4 vCPUs (AMD EPYC).", "BoltzTraP2, band interpolation and search for valleys (5 atoms, 5 bands, 170 irreducible k-points): 11 s on 4 vCPUs (AMD EPYC).", "Together these used 3.8 vCPU-hours."]}}